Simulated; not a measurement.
{"material": "amorphous Sn₅₈In₃₁Ge₁₁ oxide", "family": "amorphous oxide semiconductors", "design": {"base": "Sn", "second": "In", "second_percent": 31, "third": "Ge", "third_percent": 11, "fourth": null, "fourth_percent": 0}, "nominal_atomic_percent": {"Ge": 3.87, "In": 10.9, "O": 64.85, "Sn": 20.39}, "method": "One cell of this glass, which learned potentials quenched from the melt and DFT then relaxed. One cell's values scatter about the glass's. Springs kept the hot anions from pairing. So fast a quench leaves more disorder than a real glass has, and the composition may really crystallise or unmix. VASP then calculated the cells in r²SCAN+rVV10 at one k-point, without spin. A cell counts as relaxed if no force is over 0.15 eV/Å. A learned potential proposes how the ions follow a strain or a field, and directions in which it slides are pinned. That can leave one cell's modulus a fifth too high. The moduli are Voigt's averages, an upper bound. Neighbours are counted within 1.32 times the cation's usual distance to its three nearest anions, and their means are over the cations. The mean bond length averages each kind of bond's median. The formation energy is from the elements' crystals and molecules, whose runs had their own cutoff and k-meshes, with no correction. The electrons' responses are plain r²SCAN's. ε∞ is from our DFT code, by perturbation theory on a 3×3×3 mesh, with the cells as VASP had relaxed them. The ions' part of κ is VASP's, with Born charges from a finite field at one k-point. The spectrum is VASP's, of independent electrons on a 3×3×3 mesh, with the empty bands raised by HSE06's shift. Tauc's line is fitted where α is 30,000 to 200,000 per cm, and no gap is given where it ends well below the cells' lowest transitions. The index is at 633 nm, from our DFT code's ε∞, with that spectrum's dispersion.", "check_against_measurements": {"summary": "Against measurements on dense films and bulk glasses of oxides and oxynitrides, this method's mean error, and its root-mean-square error in a change, were: density 1% low and 5% (45 cases); Young's modulus 18% low and 21% (29 cases); index 1% high and 3% (34 cases); dielectric constant κ 3% low and 37% (76 cases); Tauc gap 13% low and 23% (31 cases, and 1 with no value). Over amorphous materials of all sorts, they were 1% high and 2% for 50 bond lengths, and 1% high and 13% for 53 coordination numbers. No formation energy or thermal conductivity was compared. Those cases had ε∞ from VASP's finite field at one k-point, so the index and κ with our DFT code's ε∞ haven't been compared with measurements.", "properties": {"density": {"bar": "met", "least_change_taken_as_resolved": "12%"}, "Young's modulus": {"bar": "missed, with an error in a change of 21% (23% among films), against a bar of 11% and 64% for predicting no change", "least_change_taken_as_resolved": "26%"}, "refractive index": {"bar": "missed, with an error in a change of 4.1% among films, against a bar of 3.5% and 19% for predicting no change", "least_change_taken_as_resolved": "7%"}, "dielectric constant κ": {"bar": "missed, with an error in a change of 37% (45% among films), against a bar of 15% and 90% for predicting no change", "least_change_taken_as_resolved": "57%"}, "mean bond length": {"bar": "missed, with an error in a change of 2.7% among films, against a bar of 2% and 22% for predicting no change", "least_change_taken_as_resolved": "4%"}, "mean coordination number": {"bar": "missed, with an error in a change of 13% (15% among films), against a bar of 10% and 69% for predicting no change", "least_change_taken_as_resolved": "17%"}}}, "atoms_in_the_cell": {"Ge": 3, "In": 12, "O": 66, "Sn": 21}, "density_g_per_cm3": 6.551, "youngs_modulus_gpa": 135.89, "mean_coordination": 5.722, "mean_bond_length_angstrom": 2.07, "formation_energy_ev_per_atom": -1.765, "static_dielectric_constant": 14.558, "refractive_index": 2.134, "bulk_modulus_gpa": 131.357, "shear_modulus_gpa": 51.179, "electronic_dielectric_constant": 4.31, "hse06_gap_between_levels_at_gamma_ev": 2.222, "failures": [], "structure_from_the_learned_potential": {"cubic_cell_side_angstrom": 10.94, "positions_angstrom": {"Ge": [[10.066, 0.328, 8.467], [1.743, 9.848, 4.727], [7.071, 6.052, 8.843]], "In": [[10.02, 6.566, 7.765], [5.919, 3.565, 4.287], [5.777, 7.618, 3.322], [9.184, 4.131, 0.022], [7.372, 10.089, 7.249], [3.178, 4.955, 2.596], [1.079, 3.717, 5.231], [3.888, 5.957, 9.229], [1.854, 8.759, 8.284], [6.938, 2.412, 9.172], [7.188, 8.172, 10.806], [3.936, 2.575, 7.027]], "O": [[2.623, 6.934, 10.742], [8.309, 8.118, 6.672], [10.718, 4.808, 3.889], [4.559, 1.056, 10.783], [1.798, 8.453, 3.598], [8.354, 2.252, 10.691], [9.065, 10.675, 9.745], [7.31, 4.616, 9.993], [8.095, 4.522, 5.052], [8.553, 10.461, 4.34], [10.175, 2.142, 8.22], [10.453, 4.773, 9.382], [3.503, 9.791, 1.452], [7.484, 2.264, 3.956], [2.666, 3.575, 1.081], [3.843, 4.707, 7.266], [1.348, 0.689, 4.29], [4.128, 6.853, 2.336], [5.732, 9.599, 10.638], [6.179, 10.72, 5.532], [10.075, 7.767, 3.219], [6.826, 6.92, 1.547], [10.882, 9.849, 5.044], [2.01, 3.115, 3.422], [10.796, 4.44, 6.872], [2.063, 1.935, 9.688], [4.673, 4.607, 10.764], [3.016, 9.889, 9.648], [1.073, 9.134, 0.649], [3.477, 10.481, 4.379], [8.335, 5.354, 7.472], [10.642, 7.159, 5.715], [8.514, 9.314, 0.883], [5.558, 5.557, 4.91], [5.452, 9.212, 7.734], [4.229, 2.547, 4.953], [10.22, 10.579, 2.191], [9.287, 10.787, 6.999], [0.101, 4.275, 0.911], [8.05, 4.38, 1.816], [0.586, 7.262, 8.893], [4.673, 7.979, 5.205], [10.022, 2.423, 5.104], [5.02, 1.191, 2.773], [5.796, 6.699, 9.975], [10.196, 6.834, 0.476], [2.377, 5.626, 4.776], [6.644, 0.433, 8.737], [2.349, 9.357, 6.326], [4.892, 2.784, 8.859], [0.69, 10.545, 8.837], [10.075, 2.186, 2.56], [1.842, 2.682, 6.871], [7.332, 2.735, 7.178], [2.145, 4.603, 9.509], [0.005, 1.266, 0.179], [2.173, 1.02, 1.657], [6.015, 6.301, 7.42], [3.997, 0.48, 7.355], [3.266, 7.271, 7.73], [5.2, 4.256, 2.46], [8.297, 7.239, 9.263], [7.228, 0.631, 1.655], [1.538, 6.337, 2.123], [7.635, 7.421, 4.3], [6.015, 9.604, 2.846]], "Sn": [[8.991, 0.495, 0.659], [6.812, 0.342, 3.694], [3.67, 2.898, 10.453], [2.68, 8.035, 1.559], [9.284, 8.57, 4.941], [7.281, 6.282, 5.878], [3.179, 1.383, 3.526], [0.839, 5.937, 10.602], [6.224, 5.153, 0.947], [0.692, 6.658, 3.968], [3.954, 6.29, 6.093], [4.823, 10.652, 9.099], [1.661, 0.041, 10.74], [10.236, 8.581, 1.415], [5.264, 10.705, 1.287], [9.064, 3.383, 6.688], [9.049, 3.696, 3.452], [4.419, 9.831, 6.083], [0.876, 3.356, 8.515], [0.926, 2.601, 1.544], [10.252, 0.608, 4.01]]}}, "structure_relaxed_by_dft": {"cubic_cell_side_angstrom": 10.925, "positions_angstrom": {"Ge": [[10.051, 0.333, 8.45], [1.744, 9.825, 4.722], [7.061, 6.045, 8.822]], "In": [[10.008, 6.556, 7.753], [5.894, 3.539, 4.286], [5.766, 7.616, 3.314], [9.175, 4.127, 0.012], [7.368, 10.067, 7.246], [3.173, 4.946, 2.593], [1.085, 3.71, 5.229], [3.882, 5.957, 9.222], [1.856, 8.743, 8.288], [6.924, 2.42, 9.154], [7.181, 8.161, 10.786], [3.927, 2.562, 7.021]], "O": [[2.621, 6.944, 10.722], [8.298, 8.113, 6.665], [10.707, 4.794, 3.869], [4.555, 1.067, 10.774], [1.802, 8.427, 3.592], [8.348, 2.248, 10.667], [9.044, 10.647, 9.723], [7.297, 4.611, 9.981], [8.111, 4.523, 5.05], [8.541, 10.438, 4.32], [10.152, 2.15, 8.22], [10.44, 4.772, 9.364], [3.514, 9.776, 1.473], [7.481, 2.264, 3.962], [2.66, 3.566, 1.083], [3.833, 4.69, 7.249], [1.344, 0.685, 4.285], [4.126, 6.837, 2.326], [5.743, 9.604, 10.624], [6.173, 10.704, 5.53], [10.059, 7.755, 3.212], [6.816, 6.908, 1.545], [10.868, 9.822, 5.04], [1.999, 3.106, 3.416], [10.787, 4.439, 6.86], [2.053, 1.941, 9.679], [4.667, 4.612, 10.767], [3.017, 9.878, 9.648], [1.074, 9.13, 0.647], [3.479, 10.461, 4.374], [8.32, 5.336, 7.466], [10.619, 7.134, 5.705], [8.495, 9.307, 0.889], [5.549, 5.532, 4.899], [5.446, 9.188, 7.733], [4.205, 2.524, 4.949], [10.217, 10.572, 2.19], [9.269, 10.804, 6.97], [0.102, 4.274, 0.907], [8.035, 4.369, 1.81], [0.579, 7.255, 8.893], [4.67, 7.963, 5.196], [10.014, 2.407, 5.108], [5.016, 1.204, 2.771], [5.784, 6.714, 9.94], [10.172, 6.827, 0.48], [2.373, 5.616, 4.77], [6.631, 0.448, 8.707], [2.345, 9.342, 6.327], [4.884, 2.795, 8.846], [0.693, 10.532, 8.819], [10.057, 2.185, 2.557], [1.836, 2.667, 6.868], [7.307, 2.738, 7.151], [2.149, 4.599, 9.501], [10.923, 1.265, 0.173], [2.171, 1.01, 1.65], [6.001, 6.301, 7.394], [3.986, 0.474, 7.353], [3.254, 7.258, 7.716], [5.192, 4.234, 2.461], [8.297, 7.233, 9.242], [7.225, 0.649, 1.658], [1.529, 6.325, 2.107], [7.626, 7.404, 4.289], [6.022, 9.592, 2.839]], "Sn": [[8.975, 0.495, 0.654], [6.805, 0.343, 3.693], [3.667, 2.902, 10.442], [2.679, 8.029, 1.56], [9.268, 8.555, 4.931], [7.274, 6.256, 5.861], [3.169, 1.37, 3.514], [0.836, 5.94, 10.596], [6.221, 5.134, 0.962], [0.683, 6.64, 3.958], [3.951, 6.276, 6.087], [4.821, 10.638, 9.091], [1.656, 0.045, 10.722], [10.22, 8.579, 1.415], [5.265, 10.7, 1.289], [9.053, 3.371, 6.68], [9.034, 3.695, 3.442], [4.415, 9.812, 6.081], [0.876, 3.355, 8.506], [0.92, 2.595, 1.543], [10.237, 0.605, 4.013]]}}, "run_times": ["r²SCAN response to a field in our DFT code, 4 runs (97 to 102 atoms): 27 to 30 s each on one H100."]}